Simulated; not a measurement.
{"property": "core-level binding energies and their shifts (XPS)", "surface": "bare CoSi₂(111), ending in a Si–Co–Si trilayer", "species": "H2S (hydrogen sulfide), after a reaction on the surface. It is split into SH (bonded to the surface's Co and Si) and H (bonded to the surface's Co). Within the adsorbate 1 S–H bond opened.", "structure_from": "r²SCAN+rVV10 in our DFT code relaxed it, after a search with a learned potential. That search was for the whole adsorbate and met this product on the way, so other products may lie lower, and the barrier to it wasn't calculated. In that functional it lies at -2.07 eV from the clean slab and the free adsorbate.", "series": ["Core levels of the products of the adsorption of the hydrides of Si, P, S and Cl on bare CoSi₂(111), ending in a Si–Co–Si trilayer, changing the element", "Core levels of the products of the adsorption of the hydrides of group 16 on bare CoSi₂(111), ending in a Si–Co–Si trilayer, changing the element", "Core levels of the products of the adsorption of H2S and the thiols, RSH, on bare CoSi₂(111), ending in a Si–Co–Si trilayer, changing the group R", "Core levels of the products of the adsorption of H2S on bare silicides and aluminides, changing the compound"], "slab": "The slab was cut from the bulk crystal, with 3 Si–Co–Si trilayers. The lowest is held at the bulk's places. Here its cell has 54 Si, 27 Co, S and 2 H in all, on 1.10 nm², which makes 0.91 of the added species per nm².", "definition": "A binding energy is the energy that takes one electron out of that atom's core shell, with the other electrons relaxed and the nuclei held, as in the main line of an X-ray photoelectron spectrum (XPS). It counts from the Fermi level. For a shift from a gas, the clean face's work function is added. A shift is this line less the other, so that a positive one is a higher binding energy. Its initial-state part is the change in the depth of the shell's Kohn–Sham level without a hole, and its final-state part is the rest, which is negative where the hole is better screened. Satellites, multiplets and vibrations are left out.", "method": "Plane-wave PAW DFT in VASP 6.6.1, in r²SCAN, RPBE and PBEsol, all on that one structure, with a cutoff of 450 eV, real-space projectors, Gaussian smearing of 0.15 eV, a shifted 3×3 mesh, and the Coulomb kernel cut off across the vacuum. The PAW files are Si_GW, Co, S_GW and H. Each energy is the difference of two self-consistent total energies, with and without the hole (ΔSCF). The hole is spherical and has no spin, and the rest of the core is frozen. The runs have no spin. The electron goes to the Fermi level. Our own classical correction, for a charge and its mirror image with the calculated dipole, takes out the repulsion of the hole's periodic images. Charges are Bader's, from critic2, and count the hole's own. They're only a rough guide to a shift, since a hole makes its atom's basin swell, and the border between two atoms of one element moves easily. So a species' gain of Bader electrons overstates what the hole draws from the slab, most of all where its atom is bonded to the surface. A bond here is a distance within about 0.4 Å of the sum of two covalent radii.", "scale": "The calculation gives only differences, so each functional is made to match one measured line of each element, which no shift depends on: S 2p3/2 at 170.2 eV in H2S gas (as given by Jolly, 1980); Co 2p3/2 at 778.06 eV from the Fermi level in CoTe₂ (as given by Shelke et al., 2025); Si 2p3/2 at 107.1 eV in SiH4 gas (our estimate from the 107.3 eV that Ozaki et al., 2016 give for Si 2p, which we take for the doublet's centre).", "known_errors": "Our lab check was on faces of metals, clean and with atoms or small molecules. r²SCAN missed 19 measured shifts of the substrate's own top atoms by 0.07 eV on average, or 20% of their mean size (RPBE by 0.06 eV and PBEsol by 0.06 eV), and by 0.1 at most, and had the right sign in 15 of the 15 of 0.2 eV or more. It missed 34 binding energies by 0.20 eV on average, or 0.05% (RPBE by 0.26 eV and PBEsol by 0.27 eV), and by 0.7 at most. In a change of those from one species or surface to another it missed by 0.29 eV, or 23% of the changes' mean size. That met our own marks. It had no case like this one, with such a species on this sort of substrate, so these values' errors may be larger. The scale of Co is set in a metallic crystal, and carries over to other materials less well. On such scales r²SCAN's binding energies of gases were off from measurements by -0.1 to +0.1 eV for Sn, -1.2 to -0.3 eV for Ti, -1.1 to -0.3 eV for Cr, +0.3 to +0.4 eV for Fe and +0.2 to +0.9 eV for Co (at most 0.3%), and no other element was tested. A distance between such a line and another element's has that error too, and shifts between like compounds should be surer. On the molecules by which we chose the PAW files, r²SCAN's shifts differed on average from those of all-electron PySCF, whose whole core relaxes, by 0.29 eV for S (6%; 6 molecules; 0.05 eV in the final-state part alone), 0.04 eV for Co (5%; 2 molecules; 0.17 eV in the final-state part alone) and 0.18 eV for Si (7%; 6 molecules; 0.11 eV in the final-state part alone). In tests on Al, Cu or Ru, a line moved by 0.02 eV on average and 0.07 at most with the holes twice as far apart, at the same coverage (6 holes, in PBEsol); by 0.01 eV on average and 0.02 at most with a finer k-mesh (6 holes, in PBEsol); by 0.04 eV on average and 0.14 at most with a cutoff of 600 eV and exact projectors (6 holes, in r²SCAN). At the top of a tall species the holes' distance moved one by 0.11 eV. No thicker slab of a metal was tested. No shift of a surface species from a free molecule was checked against measurements, and such a one also has the error of the face's vacuum level. The lines are for this coverage, and include the field of the species in the other cells. In three PBEsol tests outside metals, a quarter of the coverage moved a line by 0.14 to 0.37 eV, or 14 to 27% of the species' change to the vacuum level. A line also depends on its structure: bonds 0.02 Å shorter moved one molecule's Hf 4f by 0.22 eV.", "substrate": {"about": "Its own lines are of a hole in a supercell of 81 atoms of the bulk crystal, at the slab's calculated lattice. The scales' crystals have lattices of their own, so even a pure metal's line can differ a little from the one that sets its scale.", "binding_energy_eV": {"Co 2p3/2": {"r²SCAN": 778.54, "RPBE": 778.61, "PBEsol": 778.59}, "Si 2p3/2": {"r²SCAN": 99.39, "RPBE": 99.5, "PBEsol": 99.58}}, "clean_face's_work_function_eV": {"r²SCAN": 5.29, "RPBE": 5.06, "PBEsol": 5.2}, "work_function_with_the_species_in_r²SCAN_eV": 4.96}, "lines": [{"line": "S 2p3/2", "atom": "S1", "which_is": "S in SH, bonded to H, and to Si and Co of the surface", "atoms_like_it_with_itself": 1, "bond_lengths_ang": {"H": [1.36], "surface Si": [2.21], "surface Co": [2.31]}, "height_over_the_clean_face's_outermost_heavy_atom_ang": 1.7, "binding_energy_eV": {"r²SCAN": 162.55, "RPBE": 162.6, "PBEsol": 162.63}, "shifts": [{"from": "free H2S's S bonded to 2 H", "eV": {"r²SCAN": -2.35, "RPBE": -2.55, "PBEsol": -2.37}, "initial-state_part_in_r²SCAN_eV": 1.59, "final-state_part_in_r²SCAN_eV": -3.94}], "in_r²SCAN": {"bader_charge_without_and_with_the_hole_e": [-0.53, -0.45], "species'_gain_of_bader_electrons_with_the_hole": 0.6, "correction_for_the_hole's_images_already_included_eV": -0.01}}, {"line": "Co 2p3/2", "atom": "Co2", "which_is": "surface Co bonded to 7 Si, and to S of the species", "atoms_like_it_with_itself": 1, "bond_lengths_ang": {"Si": "2.29 to 2.40", "species S": [2.31]}, "height_over_the_clean_face's_outermost_heavy_atom_ang": -0.5, "binding_energy_eV": {"r²SCAN": 778.37, "RPBE": 778.42, "PBEsol": 778.43}, "shifts": [{"from": "the substrate's own line", "eV": {"r²SCAN": -0.17, "RPBE": -0.18, "PBEsol": -0.17}, "initial-state_part_in_r²SCAN_eV": -0.02, "final-state_part_in_r²SCAN_eV": -0.15}], "in_r²SCAN": {"bader_charge_without_and_with_the_hole_e": [-0.78, -0.55], "correction_for_the_hole's_images_already_included_eV": 0.0}}, {"line": "Si 2p3/2", "atom": "Si3", "which_is": "surface Si bonded to 3 Co and 3 Si, and to S of the species", "atoms_like_it_with_itself": 1, "bond_lengths_ang": {"Co": [2.22, 2.23, 2.32], "Si": [2.58, 2.59, 2.59], "species S": [2.21]}, "height_over_the_clean_face's_outermost_heavy_atom_ang": 0.0, "binding_energy_eV": {"r²SCAN": 99.39, "RPBE": 99.47, "PBEsol": 99.57}, "shifts": [{"from": "the substrate's own line", "eV": {"r²SCAN": 0.0, "RPBE": -0.02, "PBEsol": 0.0}, "initial-state_part_in_r²SCAN_eV": 0.06, "final-state_part_in_r²SCAN_eV": -0.06}], "in_r²SCAN": {"bader_charge_without_and_with_the_hole_e": [0.93, -0.09], "correction_for_the_hole's_images_already_included_eV": 0.0}}, {"line": "Co 2p3/2", "atom": "Co4", "which_is": "surface Co bonded to H and 7 Si", "atoms_like_it_with_itself": 1, "bond_lengths_ang": {"H": [1.58], "Si": "2.23 to 2.35"}, "height_over_the_clean_face's_outermost_heavy_atom_ang": -0.6, "binding_energy_eV": {"r²SCAN": 778.54, "RPBE": 778.59, "PBEsol": 778.58}, "shifts": [{"from": "the substrate's own line", "eV": {"r²SCAN": 0.0, "RPBE": -0.01, "PBEsol": -0.01}, "initial-state_part_in_r²SCAN_eV": 0.08, "final-state_part_in_r²SCAN_eV": -0.08}], "in_r²SCAN": {"bader_charge_without_and_with_the_hole_e": [-0.96, -0.71], "correction_for_the_hole's_images_already_included_eV": 0.0}}], "agreement_of_the_functionals": {"shifts_whose_sign_they_agree_on": 2, "shifts_whose_sign_they_disagree_on": 0, "other_shifts_within_0.1_eV_of_zero_in_one_or_more": 2, "their_mean_span": "0.06 eV, or 10% of the shifts' mean size"}, "clean_face's_top_atoms'_binding_energies_in_r²SCAN_eV": ["Si bonded to 3 Co and 3 Si, 0.0 Å deep: 98.54", "Co bonded to 7 Si, 0.7 Å deep: 778.24", "Si bonded to 4 Co and 3 Si, 1.4 Å deep: 99.23", "Si bonded to 4 Co, 2.9 Å deep: 99.33"], "structure": {"about": "In Å, with z along the outward normal. The atoms with lines are numbered, and the rest of the species and the slab's nearest atoms follow.", "cell_ang": [[11.259, 0.0, 0.0], [-5.629, 9.75, 0.0], [0.0, 0.0, 20.0]], "atoms": ["S1 0.00 0.00 0.00", "Co2 0.79 0.41 -2.14", "Si3 -1.19 -0.71 -1.71", "Co4 -1.15 -2.87 -2.25", "H 0.53 -1.22 0.28", "H -1.73 -3.18 -0.81", "Co -3.01 0.37 -2.41", "Si -3.05 -3.97 -1.65", "Si 0.77 -3.97 -1.68", "Si 2.72 -0.72 -1.68", "Si 0.76 2.65 -1.68", "Si 0.73 -1.78 -3.08", "Si 2.62 1.47 -3.11", "Si -1.13 -5.03 -3.13", "Si -3.05 -1.82 -3.14", "Si -1.12 -2.86 -4.60", "Si -1.10 1.46 -3.09", "Si 0.76 0.39 -4.54"]}, "run_times": ["the ground state of a slab in VASP, in PBEsol and then RPBE and then r²SCAN (84 atoms): 1,074 s on 16 vCPUs (Intel Xeon).", "a core hole of a slab in VASP, in PBEsol and then RPBE and then r²SCAN, 4 runs (84 atoms): 919 to 1,848 s each on 16 vCPUs (AMD EPYC)."]}